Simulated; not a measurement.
{"formula": "Cu2MoO4", "space_group": "Fddd", "property": "point defect", "of": {"defect": "Zn on Cu's site"}, "method": {"name": "HSE06 supercell at one k-point, with the atoms held where r²SCAN left them after a search in PBEsol, and corrected for its size", "program": "VASP 6.6.1, with our DFT code for the band gap and the permittivities, and pydefect 0.10.1 for the correction"}, "notes": ["Charges from +1 to −1 were calculated, in a supercell of 70 atoms whose images lie 9.9 Å apart. There, at one mean-value k-point, away from Γ, VASP relaxed eleven defect structures with PBEsol, and then, with r²SCAN, the best at each charge that the defect held. A relaxation stops, often at its first step in the second functional, once it is predicted to gain under 4 meV more in the first or 8 meV in the second, and that gain is counted. One that runs out of steps may have up to 50 meV left. The size correction (after Kumagai and Oba) uses a static permittivity of 7.4 to 9.7 by axis.", "Only the nearest neighbours are listed, so longer bonds may be left out.", "In such a compound of Mo, HSE06's gap may be too wide as well as too narrow, and the levels' depths err with it.", "The remaining notes are on the crystal's structure and ground state.", "r²SCAN binds monovalent Cu in oxides too weakly against divalent Cu and the metal, by about 0.1 eV for each Cu atom in our test against measurement. So it makes Cu₂O unstable against CuO and Cu, though the real one is stable.", "r²SCAN puts Cu's and Ag's filled d levels too high, so such a compound's gap is typically 0.8 to 1.5 eV too narrow, and can close."], "caution": "The crystal's structure or ground state is in some doubt; see the notes after the results.", "values": {"host_band_gap_eV": 2.54, "stable_charges": [1, -1], "transition_levels": [{"charges": "+1/-1", "above_valence_band_eV": 1.79, "below_conduction_band_eV": 0.75}]}, "structure": {"origin_choice": 2, "cell": {"a": 8.917, "b": 9.26, "c": 9.949}, "sites": [["Cu", "16g", 0.125, 0.125, 0.4927], ["Mo", "8a", 0.125, 0.125, 0.125], ["O", "32h", -0.0133, 0.267, 0.4833]], "relaxed_in": "r²SCAN", "starting_structure": "a calculated one from the Open Quantum Materials Database"}, "ground_state": {"method": "r²SCAN", "program": "our DFT code", "energy_above_hull_meV_per_atom": 52, "magnetic_order": "none"}, "notes_on_the_results": {"notes": ["VASP then ran HSE06 on three of the defect's structures and on the perfect cell, with the atoms held. Those are the states that were stable in r²SCAN or might become so, and the hybrid hasn't tested any other charge. The valence-band top is the perfect cell's highest level, moved by r²SCAN's step from its k-point to the true top, and the gap of 2.5 eV is HSE06's by our DFT code.", "As the Fermi level rises through the gap, the defect's charge goes from +1 to −1. (+1/−1) lies 1.79 eV above the valence-band top and 0.75 eV below the conduction-band bottom. It takes more than one electron at once (negative U), and there the charge 0 lies 0.13 eV higher.", "Counting from the valence-band top, the study from r²SCAN's energies, in the same gap, has (+1/−1) at 1.60 eV.", "At a charge of +1, it has 3 O at 1.90 to 2.05 Å, where Cu had 2 O at 1.81 Å, and lies 1.0 Å off the site. At a charge of −1, it has 2 O at 1.98 to 2.05 Å and 1 Cu at 2.31 Å, where Cu had 2 O at 1.81 Å, and lies 0.6 Å off the site, and 3 O atoms have moved 0.6 to 0.8 Å off their sites.", "The remaining notes are on the crystal's structure and ground state.", "The crystal's relaxation moved far from the starting structure."], "on_the_method": {"known_error": "Twenty donors' levels were 0.13 eV from measured ones on average, but the eight deeper than 0.1 eV were 0.3 off and the worst 1.2."}}, "run_times": {"this_property": ["Our DFT code, r²SCAN single point (14 atoms, 4×4×4 k-mesh): 17 s on 4 vCPUs (Intel Xeon Platinum 8259CL).", "Our DFT code, HSE06 single point with band energies (14 atoms, 4×4×4 k-mesh, bands at 2 k-points): 68 s on 16 vCPUs (AMD EPYC).", "Our DFT code, r²SCAN single point with band energies (14 atoms, 5×5×5 k-mesh, bands at 4 k-points): 36 s on 4 vCPUs (AMD EPYC 7R43).", "Our DFT code, r²SCAN DFPT Γ-point phonons, permittivity and Born charges with their ground state (14 atoms, 75 k-points, further k-points of its own for the field's response): 2.5 min on 4 vCPUs (Intel Xeon 6975P-C).", "pydefect, finite-size charge corrections, 11 runs: 2 to 3 s each on 4 vCPUs (AMD EPYC), summing to 26 s.", "Its runs, timed or not, include those on the perfect crystal, and the semilocal search for the defect's structures."]}}